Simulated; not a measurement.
{"material": "P-3m1 PtSe₂(0001) on Pmmn Cu₃Al(001)", "family": "joints between two conductors", "design": {"substrate": "Cu3Al", "film": "PtSe2", "fit": 1}, "method": "One abrupt interface between two stoichiometric slabs in vacuum, at 0 K, with the film strained to the substrate. Each crystal was relaxed beforehand in r²SCAN+rVV10 in VASP. The learned potential PET-MAD ranked its faces and endings, and with D3 chose the arrangement, and but for a ferromagnet set the film's thinning and inner displacements and each slab's far face, which DFT holds as they are. r²SCAN+rVV10 in our DFT code (PAW, 480 eV, dipole correction) relaxed up to 6 Å on each side of the interface, and the same atoms of each slab alone, for up to three pairs of endings. The values are those of the pair with the highest work of separation less what its two cuts cost in the potential.", "check_against_measurements": {"summary": "The works were compared with published values for 30 pairs. The 6 pairs of solid elements, whose values rest on estimated surface energies, were 0.27 J/m² off (root mean square), but the 24 of a metal on a carbide, nitride or boride, mostly measured as liquid drops and then raised by 28% (the median by which the solid metals' calculated surface energies exceed their liquids' measured surface tensions), were 1.3 J/m² too high on average, and their differences hardly beat predicting none (1.15 against 1.26 J/m²). The work functions of 41 faces, nearly all of elements, were 0.31 eV off, and 0.11 eV too low on average. Works between other compounds, and the distance, are unchecked. About a fifth of the library was added after this comparison: most of its magnets, ordered alloys and semimetals, every crystal of over 24 atoms, and those with Pr, Nd or a noble gas.", "properties": {"work of separation": {"bar": "missed, with an error in a change of 1.18 J/m², against a bar of 0.45 and 1.44 for predicting no change", "least_change_taken_as_resolved": "1.45 J/m²"}, "contact potential": {"bar": "missed, with an error in a change of 0.41 eV, against a bar of 0.30 and 0.82 for predicting no change", "least_change_taken_as_resolved": "0.45 eV"}}}, "known_limit": "Where a line on other endings gives only their values, their warnings weren't printed. Such an ending may have a field, charge in its bands, next to no gap or rearranged atoms, as about half of those in a test of junctions did.", "warnings": ["Nothing tests whether the two crystals would react, or whether this interface could be grown. Other faces, endings or oxygen contents can give very different values."], "substrate": {"formula": "Cu3Al", "space_group": "Pmmn", "lattice_lengths_A": [4.175, 5.096, 4.498], "face": "(001)", "cells_in_the_ending": 1, "outer_planes_before_relaxing": "Cu₂, CuAl at 0.8 Å, CuAl at 2.3 Å", "bare_work_function_eV": 4.85}, "film": {"formula": "PtSe2", "space_group": "P-3m1", "lattice_lengths_A": [3.73, 3.73, 5.346], "face": "(0001)", "cells_in_the_ending": 1, "outer_planes_before_relaxing": "Se, Pt at 1.3 Å, Se at 2.6 Å", "bare_work_function_eV": 4.94}, "fit": "7 cells of PtSe₂(0001) on 4 of Cu₃Al(001), with [1-540] along [210], in 85.1 Å² and 159 atoms; the film is strained by +3.3% and −2.3% in the plane and −0.4% along its normal", "values": {"work_of_separation_J_per_m2": 0.92, "shortest_distance_across_A": 2.3, "contact_potential_eV": 0.09}, "standard_errors": {}, "definitions": {"work_of_separation_J_per_m2": "The energy to part the interface into two relaxed slabs, with the film still strained.", "shortest_distance_across_A": "The shortest distance between an atom of the substrate and one of the film.", "contact_potential_eV": "The film's work function less the substrate's, on the bare faces that join."}, "search": ["the learned potential PET-MAD, with D3's dispersion, relaxed 32 placings of 2 pairs of endings, and has a work of separation of 1.31 J/m² for this one", "Cu₃Al ends, before relaxing and in one cell of its face, in Cu₂, CuAl at 0.8 Å, CuAl at 2.3 Å", "PtSe₂ ends, before relaxing and in one cell of its face, in Se, Pt at 1.3 Å, Se at 2.6 Å"], "other_endings": ["in the same DFT with Cu₃Al ending in CuAl, Cu₂ at 0.8 Å, Cu₂ at 2.2 Å, which ranks 0.12 J/m² behind: contact potential +0.42 eV and work of separation 0.82 J/m²"], "bonding": "shortest distance across 2.30 Å (Se–Cu, the film's atom first); contacts within 1.17 times their covalent radii and 0.7 Å of both atoms' shortest: Se–Cu 16.4 per nm² at 2.30–2.95 Å", "structure": {"cell_A": [[8.35, 5.096, 0.0], [-8.35, 5.096, 0.0], [0.0, 0.0, 40.32]], "symbols": "Cu Cu Cu Al Al Cu Cu Cu Cu Cu Cu Al Al Cu Cu Cu Cu Cu Cu Al Al Cu Cu Cu Cu Cu Cu Al Al Cu Cu Cu Cu Cu Cu Al Al Cu Cu Cu Cu Cu Cu Al Al Cu Cu Cu Cu Cu Cu Al Al Cu Cu Cu Cu Cu Cu Al Al Cu Cu Cu Cu Cu Cu Al Al Cu Cu Cu Cu Cu Cu Al Al Cu Cu Cu Cu Cu Cu Al Al Cu Cu Cu Cu Cu Cu Al Al Cu Cu Cu Se Pt Se Se Pt Se Se Pt Se Se Pt Se Se Pt Se Se Pt Se Se Pt Se Se Pt Se Se Pt Se Se Pt Se Se Pt Se Se Pt Se Se Pt Se Se Pt Se Se Pt Se Se Pt Se Se Pt Se Se Pt Se Se Pt Se Se Pt Se Se Pt Se", "substrate_atoms": 96, "positions_from_the_learned_potential_A": [[-2.09, 6.36, 6.78], [6.26, 3.83, 6.78], [-4.18, 5.09, 7.38], [4.17, 2.55, 7.31], [-2.09, 5.1, 8.93], [-2.09, 7.64, 8.94], [-4.18, 6.38, 9.63], [4.17, 3.81, 9.63], [-2.09, 6.37, 11.11], [-2.09, 8.92, 11.11], [-4.18, 5.1, 11.84], [4.18, 2.55, 11.85], [-2.09, 5.1, 13.31], [-2.09, 7.64, 13.32], [-4.17, 6.37, 14.06], [4.17, 3.82, 14.07], [-2.09, 6.38, 15.52], [-2.09, 8.91, 15.53], [-4.17, 5.11, 16.25], [-4.17, 7.64, 16.29], [-2.11, 5.1, 17.73], [-2.09, 7.66, 17.83], [-4.16, 6.37, 18.53], [4.16, 3.85, 18.46], [-6.26, 6.36, 6.78], [2.09, 3.83, 6.78], [-0.0, 10.19, 7.38], [-0.0, 2.55, 7.31], [-6.26, 5.1, 8.93], [2.09, 2.55, 8.94], [-0.0, 1.28, 9.63], [-0.0, 3.81, 9.63], [2.09, 1.28, 11.11], [2.09, 3.82, 11.11], [0.0, 0.0, 11.84], [0.0, 2.55, 11.85], [-6.26, 5.1, 13.31], [2.09, 2.55, 13.32], [0.0, 1.28, 14.05], [0.01, 3.83, 14.06], [2.1, 1.29, 15.52], [2.09, 3.81, 15.54], [-0.0, 0.01, 16.22], [0.01, 2.54, 16.26], [-6.25, 5.12, 17.71], [2.08, 2.56, 17.84], [-0.02, 1.28, 18.46], [-0.04, 3.83, 18.39], [2.09, 6.36, 6.78], [-6.26, 3.83, 6.78], [-0.0, 5.09, 7.38], [-0.0, 7.64, 7.31], [2.09, 5.1, 8.93], [2.09, 7.64, 8.94], [-0.0, 6.38, 9.63], [-0.0, 8.91, 9.63], [2.09, 6.37, 11.11], [2.09, 8.92, 11.11], [0.0, 5.1, 11.84], [0.0, 7.64, 11.85], [2.09, 5.1, 13.31], [2.09, 7.64, 13.32], [-0.0, 6.36, 14.06], [-0.01, 8.91, 14.06], [2.08, 6.36, 15.51], [-6.26, 3.83, 15.51], [-0.01, 5.1, 16.28], [-0.01, 7.63, 16.28], [2.06, 5.11, 17.76], [2.08, 7.65, 17.73], [-0.0, 6.39, 18.5], [0.02, 8.96, 18.36], [6.26, 6.36, 6.78], [-2.09, 3.83, 6.78], [4.18, 5.09, 7.38], [-4.18, 2.55, 7.31], [6.26, 5.1, 8.93], [-2.09, 2.55, 8.94], [4.18, 6.38, 9.63], [-4.18, 3.81, 9.63], [-2.09, 1.28, 11.11], [-2.09, 3.82, 11.11], [4.18, 5.1, 11.84], [-4.18, 2.55, 11.85], [6.26, 5.1, 13.31], [-2.09, 2.55, 13.32], [4.17, 6.36, 14.05], [-4.17, 3.83, 14.05], [6.26, 6.36, 15.51], [-2.08, 3.83, 15.51], [4.16, 5.09, 16.25], [4.17, 7.64, 16.24], [6.26, 5.1, 17.75], [-2.1, 2.55, 17.74], [4.17, 6.39, 18.4], [-4.2, 3.84, 18.35], [-2.65, 4.27, 33.54], [-0.65, 5.02, 32.24], [-1.03, 2.87, 30.96], [-2.56, 4.43, 28.27], [-0.55, 5.18, 26.98], [-0.94, 3.02, 25.68], [-2.45, 4.62, 23.12], [-0.45, 5.33, 21.8], [-0.82, 3.13, 20.53], [-6.23, 4.99, 33.54], [-4.23, 5.75, 32.24], [-4.6, 3.6, 30.96], [-6.14, 5.16, 28.27], [-4.13, 5.91, 26.98], [-4.51, 3.75, 25.68], [-6.02, 5.34, 23.14], [-4.03, 6.06, 21.77], [-4.41, 3.86, 20.64], [3.31, 6.45, 33.54], [-3.03, 2.11, 32.24], [4.94, 5.05, 30.96], [3.41, 6.62, 28.27], [-2.94, 2.27, 26.98], [5.03, 5.21, 25.68], [3.49, 6.73, 23.16], [-2.84, 2.42, 21.9], [5.1, 5.39, 20.5], [6.89, 5.72, 33.54], [0.55, 1.38, 32.24], [0.17, 9.42, 30.96], [6.99, 5.89, 28.27], [0.64, 1.54, 26.98], [0.26, 9.58, 25.68], [-1.28, 0.92, 23.17], [0.74, 1.68, 21.84], [0.34, 9.69, 20.59], [-0.27, 7.18, 33.54], [1.74, 7.93, 32.24], [1.36, 5.78, 30.96], [-0.17, 7.34, 28.27], [1.83, 8.1, 26.98], [1.45, 5.94, 25.68], [-0.12, 7.47, 23.1], [1.92, 8.24, 21.89], [1.55, 6.16, 20.49], [0.93, 3.54, 33.54], [2.93, 4.29, 32.24], [2.55, 2.14, 30.96], [1.02, 3.7, 28.27], [3.02, 4.46, 26.98], [2.64, 2.3, 25.68], [1.13, 3.82, 23.09], [3.11, 4.59, 21.8], [2.74, 2.46, 20.36], [4.5, 2.81, 33.54], [-1.84, 8.66, 32.24], [-2.22, 6.51, 30.96], [4.6, 2.98, 28.27], [-1.75, 8.82, 26.98], [-2.13, 6.66, 25.68], [4.67, 3.09, 23.06], [-1.68, 8.97, 21.83], [-2.01, 6.86, 20.36]], "relaxed_positions_A": [[-2.09, 6.36, 6.78], [6.26, 3.83, 6.78], [-4.18, 5.09, 7.38], [4.17, 2.55, 7.31], [-2.09, 5.1, 8.93], [-2.09, 7.64, 8.94], [-4.18, 6.38, 9.63], [4.17, 3.81, 9.63], [-2.09, 6.37, 11.11], [-2.09, 8.92, 11.11], [-4.18, 5.1, 11.84], [4.18, 2.55, 11.85], [-2.09, 5.1, 13.31], [-2.09, 7.64, 13.32], [-4.17, 6.37, 14.1], [4.17, 3.82, 14.09], [-2.09, 6.39, 15.55], [-2.09, 8.9, 15.53], [-4.17, 5.1, 16.28], [-4.17, 7.63, 16.33], [-2.1, 5.07, 17.73], [-2.09, 7.65, 17.89], [-4.16, 6.37, 18.58], [4.19, 3.84, 18.5], [-6.26, 6.36, 6.78], [2.09, 3.83, 6.78], [0.0, 10.19, 7.38], [-0.0, 2.55, 7.31], [-6.26, 5.1, 8.93], [2.09, 2.55, 8.94], [0.0, 1.28, 9.63], [-0.0, 3.81, 9.63], [2.09, 1.28, 11.11], [2.09, 3.82, 11.11], [0.0, 0.0, 11.84], [0.0, 2.55, 11.85], [-6.26, 5.1, 13.31], [2.09, 2.55, 13.32], [0.01, 1.27, 14.08], [0.01, 3.83, 14.09], [2.11, 1.3, 15.53], [2.1, 3.8, 15.55], [0.01, -0.0, 16.25], [0.02, 2.53, 16.29], [-6.25, 5.12, 17.72], [2.07, 2.56, 17.92], [-0.02, 1.26, 18.49], [-0.03, 3.83, 18.44], [2.09, 6.36, 6.78], [-6.26, 3.83, 6.78], [0.0, 5.09, 7.38], [-0.0, 7.64, 7.31], [2.09, 5.1, 8.93], [2.09, 7.64, 8.94], [0.0, 6.38, 9.63], [-0.0, 8.91, 9.63], [2.09, 6.37, 11.11], [2.09, 8.92, 11.11], [0.0, 5.1, 11.84], [0.0, 7.64, 11.85], [2.09, 5.1, 13.31], [2.09, 7.64, 13.32], [-0.0, 6.36, 14.1], [-0.01, 8.91, 14.07], [2.08, 6.36, 15.54], [-6.27, 3.83, 15.51], [0.0, 5.1, 16.31], [-0.01, 7.63, 16.3], [2.08, 5.09, 17.78], [2.1, 7.66, 17.74], [0.01, 6.4, 18.54], [0.03, 8.93, 18.42], [6.26, 6.36, 6.78], [-2.09, 3.83, 6.78], [4.18, 5.09, 7.38], [-4.18, 2.55, 7.31], [6.26, 5.1, 8.93], [-2.09, 2.55, 8.94], [4.18, 6.38, 9.63], [-4.18, 3.81, 9.63], [-2.09, 1.28, 11.11], [-2.09, 3.82, 11.11], [4.18, 5.1, 11.84], [-4.18, 2.55, 11.85], [6.26, 5.1, 13.31], [-2.09, 2.55, 13.32], [4.17, 6.36, 14.09], [-4.17, 3.83, 14.07], [6.27, 6.36, 15.52], [-2.07, 3.82, 15.52], [4.18, 5.09, 16.29], [4.18, 7.64, 16.26], [6.28, 5.1, 17.76], [-2.09, 2.54, 17.77], [4.17, 6.39, 18.44], [-4.18, 3.82, 18.41], [-2.67, 4.26, 33.57], [-0.66, 5.01, 32.27], [-1.04, 2.86, 30.99], [-2.57, 4.42, 28.31], [-0.57, 5.18, 27.01], [-0.95, 3.02, 25.71], [-2.47, 4.64, 23.19], [-0.49, 5.35, 21.89], [-0.85, 3.16, 20.58], [-6.25, 4.99, 33.57], [-4.24, 5.74, 32.27], [-4.62, 3.59, 30.99], [-6.15, 5.15, 28.31], [-4.15, 5.9, 27.01], [-4.53, 3.74, 25.71], [-6.04, 5.35, 23.2], [-4.06, 6.07, 21.85], [-4.42, 3.87, 20.69], [3.3, 6.44, 33.57], [-3.05, 2.1, 32.27], [4.92, 5.04, 30.99], [3.39, 6.61, 28.31], [-2.96, 2.26, 27.01], [5.01, 5.2, 25.71], [3.48, 6.74, 23.23], [-2.87, 2.42, 21.96], [5.06, 5.41, 20.54], [6.87, 5.71, 33.57], [0.53, 1.37, 32.27], [0.15, 9.41, 30.99], [6.97, 5.88, 28.31], [0.62, 1.54, 27.01], [0.24, 9.57, 25.71], [-1.29, 0.93, 23.22], [0.71, 1.69, 21.89], [0.33, 9.7, 20.63], [-0.28, 7.17, 33.57], [1.72, 7.93, 32.27], [1.34, 5.77, 30.99], [-0.19, 7.34, 28.31], [1.82, 8.09, 27.01], [1.43, 5.93, 25.71], [-0.14, 7.49, 23.18], [1.9, 8.26, 21.96], [1.51, 6.17, 20.56], [0.91, 3.53, 33.57], [2.92, 4.29, 32.27], [2.54, 2.13, 30.99], [1.01, 3.7, 28.31], [3.01, 4.45, 27.01], [2.63, 2.29, 25.71], [1.09, 3.84, 23.15], [3.08, 4.62, 21.87], [2.7, 2.48, 20.41], [4.49, 2.8, 33.57], [-1.86, 8.65, 32.27], [-2.24, 6.5, 30.99], [4.58, 2.97, 28.31], [-1.76, 8.82, 27.01], [-2.14, 6.66, 25.71], [4.64, 3.12, 23.12], [-1.69, 8.99, 21.89], [-2.05, 6.9, 20.44]], "largest_force_eV_per_A": 0.046}, "run_times": ["structure search with the learned potential PET-MAD and D3 (159 atoms): 224 s on 16 vCPUs (AMD EPYC).", "r²SCAN+rVV10 relaxation of a slab in our DFT code, 5 runs (63 to 159 atoms): 50 to 517 s each on 16 vCPUs (AMD EPYC, Intel Xeon).", "r²SCAN+rVV10 single point of a slab in our DFT code, 5 runs (63 to 159 atoms): 71 to 1,560 s each on 16 vCPUs (AMD EPYC, Intel Xeon)."]}